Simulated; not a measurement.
{"formula": "Ti4Ir2O", "space_group": "Fd-3m", "property": "Raman spectrum", "method": {"name": "harmonic modes at Γ, from force constants by displacements in r²SCAN", "program": "The DFT code, with our own scripts for the modes and their symmetries", "known_error": "In our tests on 8 metals, half of 23 measured Raman lines were met within 2.1%, but three were 13 to 15% off."}, "notes": ["The lines' areas aren't calculated.", "Scattering by magnons is left out.", "The k-points can move a metal's low modes far: in our tests a denser mesh raised one by half in one metal, and made a large imaginary one real in another.", "The values leave out spin–orbit coupling."], "caution": "Some of these results are doubtful; see the notes after them.", "structure": {"origin_choice": 2, "cell": {"a": 11.614}, "sites": [["Ti", "16c", 0, 0, 0], ["Ti", "48f", 0.442, 0.125, 0.125], ["Ir", "32e", 0.2161, 0.2161, 0.2161], ["O", "16d", 0.5, 0.5, 0.5]], "relaxed_in": "r²SCAN", "starting_structure": "a guess, made by putting other elements into another crystal's structure, and relaxing or resizing it with learned potentials"}, "values": {"lines_allowed_by_symmetry": 9, "strongest_line_cm-1": null, "strongest_line_percent_of_area": null, "strongest_line_efficiency_1e-9_per_cm_per_sr": null, "total_efficiency_1e-9_per_cm_per_sr": null, "lines": [{"frequency_cm-1": 91, "symmetry": "T2g", "kinetic_energy_and_motion": "Ir 97%"}, {"frequency_cm-1": 110, "symmetry": "Eg", "kinetic_energy_and_motion": "Ir 100%"}, {"frequency_cm-1": 126, "symmetry": "A1g", "kinetic_energy_and_motion": "Ir 98%"}, {"frequency_cm-1": 127, "symmetry": "T2g", "kinetic_energy_and_motion": "Ir 95%"}, {"frequency_cm-1": 171, "symmetry": "Eg", "kinetic_energy_and_motion": "Ti 100%"}, {"frequency_cm-1": 191, "symmetry": "T2g", "kinetic_energy_and_motion": "Ti 93%"}, {"frequency_cm-1": 268, "symmetry": "A1g", "kinetic_energy_and_motion": "Ti 98%"}, {"frequency_cm-1": 290, "symmetry": "T2g", "kinetic_energy_and_motion": "Ti 100%"}, {"frequency_cm-1": 304, "symmetry": "T2g", "kinetic_energy_and_motion": "Ti 100%"}], "optical_modes_by_where_symmetry_allows_them": {"Raman": "2A1g + 2Eg + 5T2g", "infrared": "8T1u", "neither Raman nor infrared": "4A2u + 4Eu + 3T1g + 5T2u"}}, "ground_state": {"method": "r²SCAN", "program": "dft", "energy_above_hull_meV_per_atom": 0, "magnetic_order": "ferromagnetic", "kind_of_order_is_decided_in_this_method": false}, "notes_on_the_results": {"notes": ["In r²SCAN the crystal has no gap, so any laser would be in resonance.", "A separate calculation of its harmonic spectrum, by frozen waves, found no imaginary mode at its own wavevectors.", "The remaining notes are on the crystal's structure and ground state.", "The magnetic order is undecided, since the lowest states are too close to rank with confidence. DFT often gives a metal weak moments that the real one lacks, so this one's may not be real."]}, "run_times": {"this_property": ["r²SCAN finite-difference Γ-point phonons with their ground state (28 atoms, 6×6×6 k-mesh, spin-polarised): 22 min on 16 vCPUs (Intel Xeon)."]}}